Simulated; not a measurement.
{"formula": "Co3Cr4(PO4)6", "space_group": "P-1", "property": "surface energy and band edges", "of": {"face": "(0 0 1)", "termination": "O, with Cr at 0.12 Å, O at 0.22 Å and P at 1.03 Å beneath it as cut"}, "method": {"name": "r²SCAN+U (U = 2.3 eV on Co and 1 eV on Cr) on a slab, with HSE06 for the band edges that are marked so", "program": "dft", "known_error": "Magnets with a gap are untested, and on ten faces of other crystals ionisation energies were on average 0.8 eV too low in r²SCAN and 0.4 eV off in HSE06, and up to 1.7 and 1.1 too low. No slab in those tests had a U."}, "notes": ["The slab was started in the crystal's magnetic order, and no other was tried at the face.", "The band edges are the crystal's own, and leave out the face's states in the gap.", "The moments are sizes, for each element's outermost atoms, however deep those lie. Each is within a sphere whose radius is about 0.4 of its atom's shortest bond, so a change in that bond at the face changes the value by that alone.", "The cut parts a slightly buckled plane of atoms, and a face that ends in the whole plane can have very different values.", "The cut breaks 8.2 Cr–O (1.97 to 2.09 Å) and 4.1 Co–O (2.06 Å) bonds per nm², for the two new faces together.", "The slab is bare and stoichiometric. A learned potential (PET-OMat) chose its cut and starting positions, from which r²SCAN+U relaxed it, with its middle held. A reconstruction may have been missed.", "The remaining notes are on the crystal's structure and ground state.", "In our tests on oxides, the gap in r²SCAN with a U missed measured ones by 0.5 eV on average, and was about as often too wide as too narrow.", "r²SCAN+U can choose the wrong magnetic order, or give one to a crystal that really has none."], "caution": "Some of these results are doubtful; see the notes after them.", "structure": {"cell": {"a": 6.296, "b": 7.875, "c": 9.274, "alpha": 105.27, "beta": 108.17, "gamma": 101.89}, "sites": [["Co", "1a", 0, 0, 0], ["Co", "2i", 0.2982, 0.814, 0.2956], ["Cr", "2i", 0.05, 0.7155, 0.5233], ["Cr", "2i", 0.3807, 0.4586, 0.1086], ["P", "2i", 0.0953, 0.5963, 0.8337], ["P", "2i", 0.22, 0.1462, 0.7655], ["P", "2i", 0.3905, 0.2352, 0.3665], ["O", "2i", 0.0083, 0.1847, 0.6544], ["O", "2i", 0.0714, 0.548, 0.6543], ["O", "2i", 0.1212, 0.7925, 0.9171], ["O", "2i", 0.1204, 0.5351, 0.16], ["O", "2i", 0.2076, 0.9467, 0.7028], ["O", "2i", 0.2205, 0.2003, 0.9399], ["O", "2i", 0.2474, 0.2875, 0.4652], ["O", "2i", 0.2657, 0.0374, 0.2373], ["O", "2i", 0.3159, 0.5428, 0.9185], ["O", "2i", 0.3709, 0.7595, 0.5087], ["O", "2i", 0.4459, 0.3699, 0.283], ["O", "2i", 0.4517, 0.2679, 0.7693]], "relaxed_in": "r²SCAN+U (U = 2.3 eV on Co and 1 eV on Cr)", "starting_structure": "a calculated one from the Materials Project", "slab": {"atoms": 222, "thickness_A": 24.7, "surface_cell": {"a": 6.3, "b": 15.75, "gamma": 101.9}}}, "values": {"surface_energy_J_per_m2": 0.82, "ionisation_energy_eV": 6.72, "electron_affinity_eV": 3.95, "ionisation_energy_hse06_eV": 7.35, "electron_affinity_hse06_eV": 3.37, "gap_at_face_eV": 2.28, "filled_surface_states_above_valence_top_eV": 0.19, "empty_surface_states_below_conduction_bottom_eV": 0.29, "tensile_surface_stress_averaged_over_directions_N_per_m": 0.0, "outer_atoms_move_out_from_slab_middle_A": {"O": -0.03}, "moment_within_spheres_of_topmost_atoms_μB": {"Cr": 2.3, "Co": 2.54}, "their_moment_within_spheres_in_the_crystal_μB": {"Cr": 2.38, "Co": 2.58}}, "ground_state": {"method": "r²SCAN+U", "program": "dft", "energy_above_hull_meV_per_atom": 0, "magnetic_order": "antiferromagnetic"}, "notes_on_the_results": {"notes": ["In HSE06 the crystal and the slab may have their open shells in different states, so its band edges are less sure.", "In the slab's middle, the orbitals that have a U started from the crystal's own filling. Near its faces they went on from a thinner slab's, which had started from that too. The free atoms were slightly shaken. Some or all of the outer Co ions ended in another filling than the crystal's. The outer ions' other fillings weren't searched, and one may lie lower."]}, "run_times": {"this_property": ["The learned potential PET-OMat, first guess at the structure, which DFT may not use (74 atoms): 25 s on 4 vCPUs (AMD EPYC).", "The learned potential PET-OMat, screening and relaxations of candidate slabs, 7 runs: from 7 s (at most 96 atoms) to 18 min (at most 200 atoms, 7 faces) on 16 vCPUs (AMD EPYC), summing to 39 min.", "r²SCAN+U relaxation in a fixed cell, 8 runs (spin-polarised): from 3.1 min (74 atoms, 24 k-points, 6 steps) to 31 min (148 atoms, 6 k-points, cell with vacuum, 8 steps) on 16 vCPUs (AMD EPYC), summing to 88 min.", "r²SCAN+U single point, 16 runs (spin-polarised): from 58 s (74 atoms, 24 k-points) to 22 min (222 atoms, 8 k-points, cell with vacuum) on 16 vCPUs (AMD EPYC), summing to 87 min.", "r²SCAN+U single point, 3 runs (spin-polarised, cell with vacuum): from 15 min (148 atoms, 12 k-points) to 79 min (222 atoms, 36 k-points) on 32 vCPUs (AMD EPYC), summing to 2.4 h.", "r²SCAN+U single point with band energies, 4 runs (spin-polarised): from 32 s (74 atoms, 12 k-points, bands at 1 k-point) to 26 min (222 atoms, 8 k-points, bands at 17 k-points, cell with vacuum) on 16 vCPUs (AMD EPYC), summing to 76 min.", "HSE06 single point with band energies (74 atoms, 6 k-points, bands at 3 k-points, spin-polarised): 1.7 min on 32 vCPUs (AMD EPYC).", "HSE06 single point, with its SCF unconverged, 3 runs (148 atoms, 2 k-points, spin-polarised, cell with vacuum): 45 to 64 min each on 32 vCPUs (Intel Xeon), summing to 2.8 h.", "HSE06 single point, 3 runs (148 atoms, 2 k-points, spin-polarised, cell with vacuum): 3.6 to 4.5 h each on 32 vCPUs (AMD EPYC), summing to 12 h.", "Together these used 644 vCPU-hours.", "These runs were for 5 cuts of its faces together."]}}